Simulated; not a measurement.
{"formula": "Ca2Zn2Sn", "space_group": "Immm", "property": "orbital make-up of the electronic states", "method": {"name": "r²SCAN, with Löwdin's projections of the states", "program": "our DFT code", "known_error": "In our tests on 61 crystals, our DFT code and VASP agreed within 0.05 eV on a centre and 1 point on a share nine times in ten, but another choice of orbitals often changes a share by 10 to 60% of itself, and typically moves a centre by 0.1 eV, or by 0.3 for an early metal's d and 0.7 for a metal's p."}, "notes": ["Our DFT code projects the states on free atoms' orbitals, made orthogonal by Löwdin's method, and our own script averages over energy, so counts and shares are approximate.", "A shell's centre is the mean energy of the middle 80% of its filled states, over all its element's atoms, and its marks are the means around their 10% and 90% points. Its count includes its share of the bonds, so a formally empty shell has one too.", "In our tests against measurement (in arXiv:1505.05245 and arXiv:2007.11150), r²SCAN put the d states of Zn and Cd 1.6 to 3.2 eV too high.", "Energies are from the Fermi level, and states are counted down to −17 eV. A shell may have gaps between its marks, so its centre is a mean and needn't be a level. Weight in a distant band can pull a mark far out, and the centre too.", "Densities of states are of both spins, and are converged to about 5%, except beside narrow peaks and in dips. Those at the Fermi level are averaged over about 0.1 eV, so beside a steep edge they take in its tail.", "The rest of the states lies in shells that aren't named, such as most elements' outer s, or in no orbital, as between the atoms. Most metals' empty p shells aren't projected on, so their neighbours' counts and shares take in part of that weight.", "The empty d shell of Ca is projected on for the shares, and not for the counts.", "The d shell of Ca is wide enough to take in part of the neighbours' states, so its weight at the Fermi level can be too high.", "These states are calculated without spin–orbit coupling, which would split Sn 5p."], "caution": "The crystal's structure or ground state is in some doubt; see the notes after the results.", "structure": {"cell": {"a": 4.412, "b": 5.78, "c": 9.425}, "sites": [["Ca", "4i", 0, 0, 0.2911], ["Zn", "4g", 0, 0.291, 0], ["Sn", "2b", 0, 0.5, 0.5]], "relaxed_in": "r²SCAN", "starting_structure": "a calculated one from the Alexandria database"}, "values": {"filled_shells": {"Zn 3d": {"electrons_per_atom": 10.0, "centre_eV": -7.61, "lower_mark_eV": -8.0, "upper_mark_eV": -7.3}, "Sn 5s": {"electrons_per_atom": 1.7, "centre_eV": -7.66, "lower_mark_eV": -9.1, "upper_mark_eV": -3.7}, "Sn 5p": {"electrons_per_atom": 4.2, "centre_eV": -2.53, "lower_mark_eV": -5.5, "upper_mark_eV": -0.9}}, "states_at_the_fermi_level_per_eV_per_atom": 0.36, "mean_states_per_eV_per_atom_in_ranges_from_the_fermi_level": {"−1.5 to 0 eV": 0.39, "−0.3 to 0 eV": 0.39, "0 to 0.3 eV": 0.36, "0 to 1.5 eV": 0.59}, "shares_at_the_fermi_level_percent": {"Ca 3d": 47, "Sn 5p": 14, "Sn 5s": 1, "Zn 3d": 1, "the rest": 38}, "states_at_the_fermi_level_per_eV_per_atom_of_its_element": {"Ca 3d": 0.43, "Zn 3d": 0.006, "Sn 5s": 0.022, "Sn 5p": 0.25}}, "ground_state": {"method": "r²SCAN", "program": "our DFT code", "energy_above_hull_meV_per_atom": 90, "magnetic_order": "none"}, "notes_on_the_results": {"notes": ["Within 1.5 eV of the Fermi level the density of states, per eV and atom and averaged over about 0.1 eV, is highest (0.81) at +0.90 eV. Within 1.5 eV of the Fermi level it is lowest (0.26) at −1.00 eV.", "The remaining notes are on the crystal's structure and ground state.", "Another structure of this formula, one from Alexandria in space group Cmmm, lies 25 meV per atom below the crystal."]}, "run_times": {"this_property": ["Our DFT code, r²SCAN single point with density of states, 2 runs (5 atoms, 9×9×9 k-mesh, 17×17×17 k-mesh for the density of states): 12 s each on 16 vCPUs (AMD EPYC).", "Of these, the runs added for the analysis of the shells (methods run: r²SCAN) used 3.2 vCPU-minutes.", "Of these, the runs added for the analysis of the Fermi level (methods run: r²SCAN) used 3.2 vCPU-minutes.", "A calculation may also rest on runs that weren't added for it."]}}